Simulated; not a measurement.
{"film": "amorphous InGaZnO₄ (cooled at 3 K/ps)", "defect": "a proton", "series": "Protons in whole cells of amorphous In–Ga–Zn oxides, from film to film", "method": "Plane-wave PAW DFT in our DFT code, at the one k-point (¼, ¼, ¼) and at the film's own fixed lattice. r²SCAN found the structures, with the middle of a smooth cutoff at 330 eV in the searches and then at 540 eV. HSE06, DD-PBE0 and HISS are single points at those structures, at 510 eV. DD-PBE0 has 1/ε∞ = 0.275 of exact exchange, by the film's calculated ε∞, and HISS is a double range-separated hybrid. An even number of electrons was relaxed without spin, and then tested for a lower magnetic state in r²SCAN, but not in the hybrids. \"HSE06, relaxed\" has each structure converged again in HSE06. The search alone was at the k-point (½, ½, ½). A site is named by the metals about its O in the perfect film. The proton was relaxed from three starts on every O, and from more on the lower ones, with no anneal of the film. The hydride was relaxed in holes throughout the cell, and again about the lowest. A minimum or a hop wasn't kept if its atoms that move over 0.5 Å are 20 or more, and form a chain across the cell, and so join their own images. A glass can relax for good when it's disturbed. So at low or limiting minima the defect was undone and the film relaxed, and any gain of over 0.05 eV was added back there, and at each minimum that is nearer to that film than to the first. That test can miss a gain, so a low site may still owe some of its depth to one. It can also find a gain that a form hadn't taken, which puts that form too high. At −1, H was also searched throughout the cell as a hydroxyl beside two electrons that metals trap, mostly by drawing two metals together as the O between them made way. That search was at (¼, ¼, ¼), and passed over any form whose undoing left the glass itself lower. Each such form has its own correction for images. It had no hops, so how fast it arises is unknown. The table's energies are r²SCAN single points at 540 eV on the search's structures. An O's lowest minimum may also be one that the search for hops came upon, and the low sites were searched hardest. The cell's lowest were relaxed again at 540 eV. A linear fit of ours, of the hybrids' energies to interatomic distances, then picked any further minima of charge +1 that a hybrid might put under the lowest, and up to three of those were converged too. One was passed over if it lay in another relaxed film, or if its own or a neighbour's undoing showed a gain in r²SCAN, or by that fit one of over half its depth in a hybrid. No value is the fit's. A formation energy has the Fermi level at the same method's conduction edge, with the atoms at rest, counts O from ½O₂ and H from ½H₂, and has Kumagai and Oba's correction for a charge's images, as the mean over the cell's converged structures at that charge. The level is the Fermi level at which the lowest forms that were found at the two charges tie, wherever they lie in the cell. It's counted from that edge, so one in the gap is negative. Lengths, charges and harmonic wavenumbers are r²SCAN's. In, Ga and Zn count as bonded to O within 2.65, 2.35 and 2.5 Å, and to H within 2.45, 2.2 and 2.25. A bond to O is broken or made if it passes that by 0.15 Å on both sides.", "film's_making": "The film is modelled by 8 cubic, periodic and stoichiometric cells of 168 atoms, with no surface and no hydrogen of their own. A learned potential cooled each from a melt, at 3 K/ps from 1,900 to 700 K, at no pressure. r²SCAN relaxed the cells to zero pressure, though a cube keeps a shear stress of about 1 GPa, and aged them: it put a vacancy (neutral, and +2) or a proton at each O, or a hydride beside each metal atom, relaxed, undid that and relaxed again, and kept any form that was over 0.04 eV lower with no O–O or metal–metal bond. A wider search can still find lower ones. A sputtered or ALD film isn't made so, and its structure may differ.", "known_errors": "In six cells of different compositions, r²SCAN's search for the proton went on with more starts at every O and about 70% more hops, which lowered the lowest site in one, by 0.06 eV. An anneal by a learned potential, of 32 ps at up to 900 K, then led to a deeper site in two, by 0.12 and 0.18 eV (9 and 15% of the long-range barrier), or in all six, by up to 0.5, if changes that span the cell count. None of those cells was of lowered density. Some of a site's depth in a hybrid may be a gain of the film's that r²SCAN lacks. The remaining tests were of defects at single sites in such films. Forms in five compositions were relaxed again in cells eight times as large, in r²SCAN at the lower cutoff and with no new search. Some bare vacancies then gave their electrons to the band, and fell by 0.4 to 1.5 eV (30% of r²SCAN's gap or more), so the small cell can hold forms that a film wouldn't. They were all three neutral ones whose filled level lay within 0.3 eV of the conduction edge, three of 13 from there to 0.7, and seven of nine at +1 within 0.6, but none of 13 deeper forms. With electrons kept at the defect, 39 levels moved by 0.05 eV (root mean square; 4% of that gap), and 81 formation energies by 0.06, but 20 others, in which more than five atoms move over 0.5 Å, by 0.18 (15%). At the same structures, 16 r²SCAN levels differed in VASP by 0.04 eV, and 40 formation energies by 0.07 (root mean squares; 3 and 5% of the gap). From each method's conduction edge, 29 levels lay on average 0.57 eV higher in r²SCAN than in the RPA with G₀W₀'s edge, and 0.40 higher in HSE06 (19 and 14% of G₀W₀'s gap). DD-PBE0's and HISS's differed from the RPA's by 2 and 5% of it (root mean squares), though their gaps are 17% wider. Those tests were made before the hydroxyl was searched at −1. With about twice the starts its energy stayed within 0.05 eV at 17 of 24 sites, fell at six, by up to 0.3 eV (about 25% of r²SCAN's gap), and rose at one, by 0.4. A site then also starts from the whole cell's other minima, which lowered about one in eight, by a median of 0.3 eV and up to 1.2. Others may be missed by as much. In cells eight times as large, 20 forms with two electrons trapped beside one H were relaxed again too. Five of the nine whose filled level lay over r²SCAN's conduction edge or within 0.3 eV of it gave them to the band, but none of 11 deeper ones. With their electrons kept, their levels moved by 0.05 eV (root mean square; 3% of r²SCAN's gap). With the hydroxyl, 13 r²SCAN levels differed in VASP by 0.02 eV (2% of the gap), and 11 lay on average 0.57 eV over the RPA's, HSE06's 0.36 over, DD-PBE0's 0.04 under and HISS's 0.06 over (19, 12, 1 and 2% of G₀W₀'s gap). The correction for images puts its whole charge at the H, which by a model of two point charges lowers its level by about 0.02 eV.", "lab_check": "We found no measured thermodynamic level or formation energy of this defect in an amorphous film, so those and their trends with composition are unchecked. r²SCAN and HSE06 make H a shallow donor in crystalline ZnO, In₂O₃ and β-Ga₂O₃, as H or muonium is observed to be, while DD-PBE0 and HISS put its (+1/−1) level 0.3 eV under β-Ga₂O₃'s conduction edge. In dense amorphous InGaZnO₄ each method makes the lowest H⁺ stabler than the lowest H⁻ up to the conduction edge, in all eight cells, and in HSE06 no neutral atom was stable at any of 58 sites, as measured carriers and muons imply. A hydroxyl beside two trapped electrons, which was searched after that check, is stabler than the cell's lowest H⁺ at the edge in one of them in DD-PBE0 and HISS, and in none in r²SCAN or HSE06. With no bar set, H⁻'s filled level there (at the 50 or so sites where it stood out from the valence band) was on average 27% shallower in HSE06 than a measured state that grows with H but may be OH's, and 3 to 6% deeper in HISS and DD-PBE0. Five of hydrogen's harmonic wavenumbers in crystalline ZnO and In₂O₃ were 5.3% from measured ones in r²SCAN (root mean square, with the stretches' anharmonicity taken out), which just misses our bar of 5%. HSE06's gap of amorphous InGaZnO₄ is 21% under measured ones, and DD-PBE0's and HISS's are 8 to 9% over.", "cell": {"name": "cell 7", "atoms": "In24 Ga24 Zn24 O96", "side_Å": 12.9, "film's_density_g/cm³": 5.88, "defects_per_cm³": "5e+20"}, "table_in_r²SCAN": {"columns": "the O and its metals; and at its lowest minimum, H's distances to that O and to the next in Å, the furthest move of an atom of the film in Å, and the energy. Energies are in eV, over the table's lowest.", "rows": ["72 GaZn2 0.971 2.17 0.4 0.71", "73 In2Ga 0.970 2.31 1.6 0.40", "74 In2GaZn 0.982 1.84 0.7 0.68", "75 In3 0.994 1.76 0.3 0.47", "76 In2Zn2 1.014 1.60 0.5 1.10", "77 In2Ga 0.972 2.10 0.2 0.83", "78 InGaZn 0.988 1.80 0.2 0.28", "79 In3Zn 0.983 2.02 0.7 0.44", "80 Ga2Zn 0.964 2.42 0.9 0.87", "81 InGaZn2 1.047 1.51 1.0 0.74", "82 In2GaZn 0.983 1.96 1.1 0.09", "83 In4 0.984 1.86 0.8 0.55", "84 GaZn2 1.014 1.58 0.5 0.00", "85 InGaZn 0.971 2.17 1.0 0.28", "86 InGaZn 0.980 2.21 0.4 0.75", "87 Ga2Zn2 1.002 1.66 0.7 0.88", "88 In2Ga 0.979 1.96 0.4 0.46", "89 InGaZn2 0.973 2.26 0.9 1.05", "90 In3Ga 0.976 2.17 0.6 1.04", "91 GaZn2 0.968 2.51 1.1 0.21", "92 InGa2 1.012 1.71 0.4 0.82", "93 InZn3 0.972 2.15 0.7 0.05", "94 InGa2Zn 0.999 1.72 0.5 1.03", "95 In4Zn 0.973 2.24 0.3 1.22", "96 In2Zn2 0.977 2.25 0.8 1.34", "97 GaZn2 0.974 2.17 0.7 0.20", "98 In2Zn 0.974 2.35 0.6 0.48", "99 In3Zn 1.010 1.61 0.5 0.50", "100 InGa2Zn 0.992 1.77 0.6 0.64", "101 In2Ga 0.987 1.76 0.2 0.46", "102 In2Ga2 1.001 1.77 0.9 1.17", "103 In2Ga 0.996 1.62 1.3 0.33", "104 In3Zn 0.997 1.75 0.9 0.65", "105 In2Ga 0.999 1.77 0.5 0.57", "106 GaZn3 0.977 1.88 0.9 0.23", "107 In3Ga 0.981 2.26 0.8 0.72", "108 InZn3 0.997 1.82 1.2 0.30", "109 In3Ga 0.975 2.18 0.5 0.46", "110 InGa2 0.997 1.64 0.7 0.55", "111 InGaZn2 0.981 1.90 0.6 0.42", "112 In2Ga 0.987 1.90 0.3 0.48", "113 InGa2 0.978 1.98 0.8 0.93", "114 In3Zn 0.983 1.93 0.8 0.57", "115 In2Zn2 0.983 1.81 0.2 1.12", "116 InGaZn 0.983 1.97 0.2 0.67", "117 Ga2Zn 1.000 1.55 1.2 0.81", "118 GaZn2 0.984 1.83 0.5 0.90", "119 InGa2Zn 0.970 2.58 1.3 1.32", "120 InZn3 1.001 1.71 1.2 0.01", "121 In2Ga 0.992 1.89 0.2 0.59", "122 InGa2 0.981 1.83 0.3 0.51", "123 GaZn3 0.992 1.64 1.1 0.64", "124 In2Ga 1.013 1.68 0.4 0.38", "125 GaZn2 0.971 2.55 0.3 0.48", "126 In3Ga 1.053 1.52 0.6 0.65", "127 InGaZn2 0.988 1.88 0.6 1.18", "128 InGaZn2 0.978 2.12 0.7 1.02", "129 InGa2 1.078 1.43 0.6 0.55", "130 Ga2Zn 0.974 2.35 0.2 0.98", "131 InGa2Zn 0.989 1.75 0.4 0.55", "132 In2Ga 0.983 1.78 0.4 0.14", "133 InGa3 0.979 1.95 0.5 1.28", "134 In2Zn 0.983 1.96 0.2 0.21", "135 InGa 1.004 1.67 1.6 0.04", "136 InGa2Zn 0.996 1.77 0.5 1.05", "137 InGaZn2 0.991 1.70 0.7 0.94", "138 GaZn2 0.972 2.03 0.4 0.18", "139 InGaZn 1.022 1.62 0.3 1.00", "140 InGa2 1.001 1.84 0.4 1.25", "141 In2Zn2 0.985 1.88 0.6 1.10", "142 InGaZn 0.984 1.86 1.3 0.03", "143 InGa2 0.976 2.22 0.3 0.92", "144 In2Zn2 0.974 2.31 1.4 0.69", "145 In2GaZn 0.987 1.95 0.9 0.97", "146 InZn3 1.005 1.68 0.8 0.27", "147 InGaZn2 0.978 1.90 0.7 0.21", "148 In3Zn 0.982 1.94 0.8 1.00", "149 In3Zn 0.976 2.18 0.9 0.62", "150 InGaZn 0.972 2.19 0.2 0.65", "151 InGa2Zn 0.998 1.79 1.5 0.45", "152 In2Ga 0.982 2.02 0.5 0.91", "153 In2GaZn 0.972 2.41 1.3 0.74", "154 In2Ga 0.985 1.89 0.5 0.47", "155 InGa2 0.981 1.88 0.4 0.46", "156 InZn3 0.974 2.13 0.6 1.24", "157 Ga2Zn 1.062 1.53 0.4 0.69", "158 Ga3 0.990 1.87 0.3 1.52", "159 Ga3 0.979 1.73 0.8 0.44", "160 InGaZn 0.992 1.94 0.8 0.58", "161 InZn2 0.975 2.11 1.0 0.04", "162 InGaZn 0.976 1.97 0.5 0.48", "163 InGaZn2 0.999 1.62 0.9 0.63", "164 InGa3 0.980 2.04 0.7 0.36", "165 In3Ga 0.980 2.08 1.5 0.71", "166 Ga2Zn 0.989 1.82 1.0 0.87", "167 In2GaZn 1.042 1.52 0.3 0.88"], "mean_eV": 0.65, "standard_deviation_eV": 0.35, "mean_by_metals_eV": {"InZn3": "0.37 at 5 sites", "GaZn2": "0.38 at 7 sites", "In2Ga": "0.50 at 12 sites", "InGaZn": "0.52 at 9 sites", "In3Zn": "0.63 at 6 sites", "In2GaZn": "0.67 at 5 sites", "In3Ga": "0.72 at 5 sites", "InGa2": "0.75 at 8 sites", "InGaZn2": "0.77 at 8 sites", "InGa2Zn": "0.84 at 6 sites", "Ga2Zn": "0.84 at 5 sites", "In2Zn2": "1.07 at 5 sites"}}, "cell's_gap_eV": {"r²SCAN": 1.55, "HSE06": 2.64, "DD-PBE0": 3.58, "HISS": 3.56, "HSE06, relaxed": 2.7}, "lowest_at_charge_+1": [{"site": "O 84 (GaZn2)", "its_metals_in_the_perfect_film_(and_how_many_O_each_has)": "Ga at 1.80 Å (5 O), Zn at 1.91 Å (4 O), Zn at 1.98 Å (4 O)", "hydrogen_is": "a hydroxyl", "hydrogen": [{"nearest_O_Å": 1.014, "next_O_Å": 1.58, "between_those_O_Å": 2.54, "nearest_O's_metals": "Ga at 1.88 Å (5 O), Zn at 2.05 Å (4 O), Zn at 2.21 Å (5 O)", "Bader_charge_e": 0.62}], "H's_wavenumbers_cm⁻¹": [2802, 1235, 1037], "film's_change": {"furthest_move": "O by 0.54 Å", "move_over_0.5_Å": "1 O"}, "atoms_within_3.5_Å_xyz": "H 0.00 0.00 0.00; O 0.13 -0.43 0.91; O 0.23 0.23 -1.54; Zn 1.18 -1.88 -0.08; Ga 1.25 0.71 1.90; Ga 0.71 1.94 -1.42; O 1.14 2.26 0.35; Zn -1.84 -0.46 1.92; In -1.37 -0.75 -2.25; O -0.29 -2.42 -1.34; O -2.27 1.40 1.66; O 2.94 0.61 1.16; O -2.01 -2.31 1.45; O -3.19 -0.59 -1.24", "formation_energy_eV": {"r²SCAN": -0.91, "HSE06": -0.76, "DD-PBE0": -0.38, "HISS": -0.47, "HSE06, relaxed": -0.71}}, {"site": "O 120 (InZn3)", "its_metals_in_the_perfect_film_(and_how_many_O_each_has)": "Zn at 1.96 Å (5 O), Zn at 2.01 Å (4 O), Zn at 2.09 Å (4 O), In at 2.13 Å (5 O)", "hydrogen_is": "a hydroxyl", "hydrogen": [{"nearest_O_Å": 1.001, "next_O_Å": 1.71, "between_those_O_Å": 2.71, "nearest_O's_metals": "Zn at 2.00 Å (5 O), Zn at 2.05 Å (4 O), In at 2.21 Å (5 O)", "Bader_charge_e": 0.61}], "H's_wavenumbers_cm⁻¹": [3026, 1230, 1044], "film's_change": {"furthest_move": "Zn by 1.18 Å", "move_over_0.5_Å": "2 Zn and 1 O", "bonds_broken": "2 Zn–O", "bonds_made": "2 Zn–O"}, "atoms_within_3.5_Å_xyz": "H 0.00 0.00 0.00; O -0.32 0.39 -0.86; O 0.40 -0.53 1.58; Zn 1.40 0.41 -1.87; Zn -1.03 2.16 -0.10; O 2.04 -1.23 -0.45; In -1.49 -1.41 -1.39; Ga 0.94 1.16 2.09; O -2.46 -1.12 0.51; O -0.48 -2.82 -0.15; O 0.29 2.62 1.18; Ga 1.88 -1.76 1.41; In -1.12 -2.07 1.82; O 2.64 1.50 1.42; O 0.12 -2.02 -2.68; O -2.73 1.93 0.99", "formation_energy_eV": {"r²SCAN": -0.89, "HSE06": -0.72, "DD-PBE0": -0.34, "HISS": -0.41, "HSE06, relaxed": -0.68}}, {"site": "O 161 (InZn2)", "its_metals_in_the_perfect_film_(and_how_many_O_each_has)": "Zn at 1.90 Å (4 O), Zn at 1.96 Å (4 O), In at 2.09 Å (5 O)", "hydrogen_is": "a hydroxyl", "hydrogen": [{"nearest_O_Å": 0.975, "next_O_Å": 2.11, "between_those_O_Å": 3.08, "nearest_O's_metals": "Zn at 2.00 Å (4 O), In at 2.16 Å (5 O)", "Bader_charge_e": 0.58}], "H's_wavenumbers_cm⁻¹": [3558, 1030, 673], "film's_change": {"furthest_move": "Zn by 0.97 Å", "move_over_0.5_Å": "3 Zn and 2 O", "bonds_broken": "3 Zn–O", "bonds_made": "5 Zn–O"}, "atoms_within_3.5_Å_xyz": "H 0.00 0.00 0.00; O -0.24 0.38 -0.86; O 0.78 -1.08 1.64; Zn -2.00 -0.49 -1.23; In 1.58 0.55 -2.02; O -2.05 -1.67 0.37; Zn 1.29 0.73 2.22; Zn 1.56 -2.23 0.25; O 2.51 -1.19 -1.11; In -1.17 -1.52 2.38; O 0.35 -3.09 -1.09; O 3.00 0.77 1.28; O 0.44 2.50 2.27", "formation_energy_eV": {"r²SCAN": -0.87, "HSE06": -0.73, "DD-PBE0": -0.35, "HISS": -0.46, "HSE06, relaxed": -0.69}}, {"site": "O 82 (In2GaZn)", "its_metals_in_the_perfect_film_(and_how_many_O_each_has)": "Ga at 1.95 Å (5 O), In at 2.11 Å (4 O), Zn at 2.21 Å (5 O), In at 2.29 Å (7 O)", "hydrogen_is": "a hydroxyl", "hydrogen": [{"nearest_O_Å": 0.983, "next_O_Å": 1.96, "between_those_O_Å": 2.91, "nearest_O's_metals": "Ga at 2.00 Å (5 O), In at 2.16 Å (4 O), In at 2.33 Å (7 O)", "Bader_charge_e": 0.61}], "H's_wavenumbers_cm⁻¹": [3371, 1031, 864], "film's_change": {"furthest_move": "Zn by 1.15 Å", "move_over_0.5_Å": "3 Zn and 2 O", "bonds_broken": "3 Zn–O", "bonds_made": "2 Zn–O"}, "atoms_within_3.5_Å_xyz": "H 0.00 0.00 0.00; O 0.67 -0.71 0.12; O -1.52 1.05 -0.66; O -0.85 -0.07 2.21; Zn -0.18 1.60 -1.83; Ga 0.59 -1.32 2.03; In 2.52 -0.77 -0.98; In -0.03 -2.70 -0.85; O 1.33 1.94 1.63; O -1.79 -2.24 0.25; In -2.65 -0.67 -1.00; O -1.13 -1.52 -2.28; Ga -0.35 1.68 2.43; O 1.77 0.67 -2.32; O 1.38 -2.88 1.27; Zn -2.31 2.59 0.25", "formation_energy_eV": {"r²SCAN": -0.82, "HSE06": -0.66, "DD-PBE0": -0.29, "HISS": -0.47, "HSE06, relaxed": -0.63}, "notes": ["The fit picked this site."]}], "lowest_H⁻_at_charge_−1,_from_178_starts": [{"hydrogen_is": "H on metal", "hydrogen": [{"nearest_O_Å": 2.402, "its_metals": "In at 1.75 Å (4 O), In at 1.91 Å (5 O)", "Bader_charge_e": -0.41}], "H's_wavenumbers_cm⁻¹": [1909, 691, 552], "film's_change": {"furthest_move": "O by 0.32 Å"}, "atoms_within_3.5_Å_xyz": "H 0.00 0.00 0.00; In -1.18 0.35 1.25; In 1.25 0.37 -1.40; O 2.07 -1.22 -0.09; O 2.08 1.52 0.22; O -1.78 -1.68 0.82; O -0.56 0.79 -2.41; O -1.99 1.88 -0.13; Zn 1.09 -2.46 1.10; O -0.05 1.34 2.74; O 0.78 -1.42 2.75; Zn 1.23 2.45 1.71; Ga -2.46 1.40 -1.89; In 3.28 -0.07 1.16; O 0.11 -3.49 -0.26", "formation_energy_eV": {"r²SCAN": 0.92, "HSE06": 0.7, "DD-PBE0": 0.28, "HISS": 0.22, "HSE06, relaxed": 0.67}}, {"hydrogen_is": "H on metal", "hydrogen": [{"nearest_O_Å": 2.427, "its_metals": "In at 1.79 Å (5 O), In at 1.89 Å (5 O)", "Bader_charge_e": -0.44}], "H's_wavenumbers_cm⁻¹": [1756, 988, 486], "film's_change": {"furthest_move": "O by 0.77 Å", "move_over_0.5_Å": "2 O and 1 Zn", "bonds_broken": "1 In–O and 1 Zn–O", "bonds_made": "1 Zn–O"}, "atoms_within_3.5_Å_xyz": "H 0.00 0.00 0.00; In -1.21 0.41 -1.26; In 0.26 -1.47 1.16; O 2.32 -0.60 0.37; O -0.79 2.39 -0.56; O 0.94 0.89 -2.24; O -1.80 -1.69 0.83; Ga 2.22 -0.23 -1.44; O 0.99 -0.30 2.82; Ga 0.80 2.60 -1.40; O 0.75 -3.06 -0.14; O -1.96 -1.48 -2.04; O -3.27 0.54 -0.61", "formation_energy_eV": {"r²SCAN": 1.01, "HSE06": 0.83, "DD-PBE0": 0.42, "HISS": 0.43, "HSE06, relaxed": 0.78}}], "level_(+1/−1)_with_H⁻_alone_at_−1,_from_the_conduction_edge_eV": {"r²SCAN": 0.92, "HSE06": 0.73, "DD-PBE0": 0.33, "HISS": 0.34, "HSE06, relaxed": 0.69}, "methods_agree_on_its_sign": true, "lowest_hydroxyls_beside_two_trapped_electrons_at_charge_−1,_from_393_starts": [{"hydrogen_is": "a hydroxyl", "hydrogen": [{"nearest_O_Å": 0.971, "next_O_Å": 2.19, "between_those_O_Å": 3.13, "nearest_O's_metals": "Ga at 1.96 Å (5 O), Ga at 2.00 Å (3 O)", "Bader_charge_e": 0.58}], "trapped_electrons": {"of_the_highest_filled_level": "In with 4 O has 19% (and gains 0.62 e), Ga with 3 O has 18% (and gains 0.50 e)", "closest_of_those_metals": "In–Ga at 2.62 Å, against 3.32 in the perfect film"}, "H's_wavenumbers_cm⁻¹": [3615, 1047, 663], "film's_change": {"furthest_move": "O by 1.33 Å", "move_over_0.5_Å": "2 O, 1 Ga and 1 Zn", "bonds_broken": "1 In–O and 2 Ga–O", "bonds_made": "1 Ga–O and 1 Zn–O"}, "atoms_within_3.5_Å_xyz": "H 0.00 0.00 0.00; O 0.33 0.75 0.52; O -0.21 -1.57 -1.51; Ga 1.79 1.56 -0.51; Ga -1.19 1.83 1.22; O 0.99 1.14 -2.17; O 1.25 -2.10 1.32; O -1.74 -1.94 1.25; In -2.83 -0.11 0.58; Ga 0.50 -0.48 -2.85; Zn -0.29 -1.40 2.57; In -0.27 -3.03 0.03; O 3.22 0.36 -0.29; Zn 2.90 -1.47 0.46", "formation_energy_eV": {"r²SCAN": 0.3, "HSE06": 0.14, "DD-PBE0": -0.24, "HISS": -0.1, "HSE06, relaxed": 0.13}}, {"hydrogen_is": "a hydroxyl", "hydrogen": [{"nearest_O_Å": 0.973, "next_O_Å": 2.12, "between_those_O_Å": 3.06, "nearest_O's_metals": "In at 2.13 Å (6 O), In at 2.23 Å (5 O)", "Bader_charge_e": 0.58}], "trapped_electrons": {"of_the_highest_filled_level": "In with 5 O has 21% (and gains 0.60 e), In with 5 O has 19% (and gains 0.46 e)", "closest_of_those_metals": "In–In at 2.84 Å, against 3.48 in the perfect film"}, "H's_wavenumbers_cm⁻¹": [3588, 953, 711], "film's_change": {"furthest_move": "O by 1.63 Å", "move_over_0.5_Å": "2 O and 2 Zn", "bonds_broken": "2 In–O, 1 Ga–O and 2 Zn–O", "bonds_made": "2 Zn–O"}, "atoms_within_3.5_Å_xyz": "H 0.00 0.00 0.00; O -0.39 0.81 -0.37; O 0.25 -1.89 0.91; O 1.99 0.40 1.09; O -1.56 -0.09 2.05; In 1.43 2.09 -0.57; Ga -1.57 -1.73 1.13; In -1.43 0.27 -2.15; O 2.04 0.38 -1.70; Zn 1.28 -0.95 2.34; Zn 2.73 -0.77 -0.32; O -2.11 -1.76 -0.83; In -0.94 1.82 2.45; O -0.22 -1.44 -2.86; Zn 1.12 -3.28 -0.03; O -3.04 1.27 -1.13", "formation_energy_eV": {"r²SCAN": 0.49, "HSE06": 0.18, "DD-PBE0": -0.23, "HISS": -0.23, "HSE06, relaxed": 0.15}}], "that_level_with_the_lower_of_H⁻_and_a_hydroxyl_beside_two_trapped_electrons_eV": {"r²SCAN": 0.6, "HSE06": 0.45, "DD-PBE0": 0.07, "HISS": 0.12, "HSE06, relaxed": 0.42}, "methods_agree_on_that_one's_sign": true, "notes": ["In the search, the defect was undone at 45 minima of charge +1, and the film gained under 0.05 eV at each.", "Of the minima that the fit picked, 1 was converged and kept."], "run_times": ["rough r²SCAN relaxations of a search, in our DFT code, 55 runs (168 to 169 atoms): 84 to 602 s each on 8 vCPUs (AMD EPYC, Intel Xeon).", "r²SCAN single points at the search's sites, with the search for lower states, in our DFT code, 4 runs (169 atoms): 87 to 109 s each on one H200.", "rough r²SCAN relaxations of a search, in our DFT code, 21 runs (169 atoms): 16 to 58 s each on one H200.", "rough r²SCAN relaxations of a search, in our DFT code, 2 runs (169 atoms): 43 to 52 s each on one H100.", "r²SCAN relaxation and single point, in our DFT code, 11 runs (169 atoms): 13 to 25 s each on one H200.", "single points in HSE06, DD-PBE0, HISS, with the search for lower states, in our DFT code, 20 runs (168 to 169 atoms): 37 to 54 s each on one H200.", "HSE06 relaxation and single point, in our DFT code, 12 runs (168 to 169 atoms): 20 to 35 s each on one H200.", "r²SCAN relaxation and single point, in our DFT code, 4 runs (168 to 169 atoms): 161 to 420 s each on 8 vCPUs (AMD EPYC, Intel Xeon).", "single points in r²SCAN, HSE06, DD-PBE0, HISS, with the search for lower states, in our DFT code (168 atoms): 124 s on one H200.", "single points in HSE06, with the search for lower states, in our DFT code (168 atoms): 36 s on one H200.", "the whole cell's rough r²SCAN force constants, by finite differences, in our DFT code, 17 runs (169 atoms): 119 to 163 s each on one H200.", "r²SCAN saddle search and single point, in our DFT code, 9 runs (169 atoms): 13 to 23 s each on one H200.", "HSE06 saddle search and single point, in our DFT code, 9 runs (169 atoms): 27 to 59 s each on one H200.", "single points in HSE06, DD-PBE0, HISS, with the search for lower states, in our DFT code, 6 runs (169 atoms): 44 to 52 s each on one H100.", "the whole cell's rough r²SCAN force constants, by finite differences, in our DFT code, 4 runs (169 atoms): 134 to 159 s each on one H100.", "the molecule H₂ in each method, in our DFT code (2 atoms): 149 s on 8 vCPUs (AMD EPYC).", "r²SCAN saddle search and single point, in our DFT code, 2 runs (169 atoms): 365 to 376 s each on 8 vCPUs (Intel Xeon).", "HSE06 saddle search and single point, in our DFT code, 2 runs (169 atoms): 39 to 60 s each on one H100.", "HSE06 relaxation and single point, in our DFT code, 3 runs (169 atoms): 23 to 31 s each on one H100.", "r²SCAN force constants by finite differences, in our DFT code, 9 runs (169 atoms): 10 to 18 s each on one H200.", "r²SCAN force constants by finite differences, in our DFT code, 2 runs (169 atoms): 14 to 16 s each on one H100.", "r²SCAN force constants by finite differences, in our DFT code, 3 runs (169 atoms): 298 to 755 s each on 8 vCPUs (AMD EPYC, Intel Xeon).", "rough r²SCAN relaxations of a search, in our DFT code, 104 runs (168 to 169 atoms): 94 to 3,044 s each on 4 vCPUs (AMD EPYC, Intel Xeon)."]}